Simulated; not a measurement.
{"formula": "Ag2TiGeO5", "space_group": "Cmc2_1", "property": "band gap", "method": {"name": "HSE06, without phonons or spin–orbit coupling, but for the values that name the coupling", "program": "dft", "known_error": "In our tests on 25 oxides of early transition metals to which it gave 2 to 4 eV, HSE06 missed the measured gap, mostly an edge of absorption, by 0.4 eV on average, and was usually too wide."}, "values": {"band_gap_eV": 2.47, "gap_type": "direct", "valence_top_at": "Γ", "conduction_bottom_at": "Γ", "least_direct_gap_eV": 2.47, "band_gap_with_spin_orbit_eV": 2.43}, "structure": {"cell": {"a": 3.026, "b": 11.928, "c": 12.451}, "sites": [["Ag", "4a", 0, 0.1108, 0], ["Ag", "4a", 0, 0.174, 0.431], ["Ti", "4a", 0, 0.2313, 0.6923], ["Ge", "4a", 0, 0.4795, 0.2738], ["O", "4a", 0, 0.0478, 0.6963], ["O", "4a", 0, 0.2707, 0.094], ["O", "4a", 0, 0.3169, 0.2937], ["O", "4a", 0, 0.3722, 0.7326], ["O", "4a", 0, 0.4895, 0.9117]], "relaxed_in": "r²SCAN", "starting_structure": "a calculated one from the Alexandria database"}, "ground_state": {"method": "r²SCAN", "program": "dft", "energy_above_hull_meV_per_atom": 78, "band_gap_eV": 1.39, "magnetic_order": "none"}, "notes_on_the_results": {"notes": ["The gap with spin–orbit coupling is HSE06's, less the 0.04 eV that the coupling takes from the gap in r²SCAN on this structure."]}, "run_times": {"this_property": ["HSE06 single point with band energies (18 atoms, 96 k-points, bands at 1 k-point): 51 s on 16 vCPUs (AMD EPYC).", "r²SCAN+SOC single point with band energies (18 atoms, 48 k-points, with a search for the band edges over many further k-points): 55 s on 16 vCPUs (AMD EPYC).", "Together these used 28 vCPU-minutes.", "Of these, the runs added for a study of the band edges with spin–orbit coupling (methods run: r²SCAN+SOC) used 15 vCPU-minutes.", "A calculation may also rest on runs that weren't added for it."]}}